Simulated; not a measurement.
{"conductor": "NbSi2 (C40)", "space_group": "P6_222 (180)", "shape": "a free-standing wire along [10-10]", "atoms_in_the_bare_cut's_repeat": "Nb14Si28", "nominal_diameter_nm_at_r²SCAN's_lattice": 0.97, "series": ["The wires of NbSi2 (C40) along [10-10]"], "about": "The ballistic conductance counts the channels that are open along the current, with the atoms at rest. It's the most that this perfect periodic structure could pass, with ideal contacts, and isn't a resistivity: a real line conducts far less once it's longer than a mean free path, and roughness can scatter its surface's states most.", "method": "Plane-wave PAW DFT in VASP, in r²SCAN, PBEsol, RPBE and PBEsol+SOC, at 450 eV, with the datasets Si and Nb_pv, about 11 Å of vacuum and no dipole correction. The structure is r²SCAN's, and in PBEsol and RPBE it's scaled evenly to that method's own bulk volume, without being relaxed again. PBEsol+SOC adds spin–orbit coupling to PBEsol's converged potential, without further self-consistency. The self-consistent run, which gives the work function, has a Gaussian smearing of 0.06 eV, and k-points that span 60 Å or more. In its fixed potential we took the bands and their slopes at 24 k-points in r²SCAN, on a mesh that is 3 times as fine near the Fermi level. Our own script then continued each level linearly across its cell of that mesh, found the chemical potential at 300 K, and averaged the number of open channels over the electrons' energies. The bulk's values are calculated likewise, along the same direction. The nominal diameter and cross-section are those of a cylinder that holds the conductor's atoms at the bulk's mean volume for an atom. The excess energy is at 0 K, over as much of the bulk crystal as its atoms make. 1 fΩ m² is 10⁻¹⁵ Ω m², and one quantum is 77.5 µS.", "structure_found_by": "Of the round cuts of about this diameter through the crystal, we took the one that breaks the fewest bonds for its girth and keeps near the formula, by a count of bonds and not by DFT. It keeps r²SCAN's bulk lattice along its axis, in the shortest repeat. PBEsol relaxed all its atoms, both as cut and from a shaken start with no symmetry. The shaken one ended no lower, to within 11 meV, so r²SCAN then relaxed the other. Longer repeats and other packings weren't searched, so it needn't be the lowest form, and a real wire might reconstruct or break up. r²SCAN's relaxation has 0.1 eV of smearing, and k-points that span 80 Å or more. With those it also tried a start with parallel moments and one with mixed signs. No moment of 0.1 μB stayed that lowers the cell by 3 meV, so the final runs start with no spin.", "tests": "Our sums gave free electrons' exact conductance within 1% in one, two and three dimensions, but they can miscount at a node or a small gap, usually upwards, unless the mesh there is very fine. Several metals' bulk conductances are within about 1% of those that a second code, our DFT code, gave by another method, and CoSi's and CuAl2's within 3%. A finer mesh moved most tested bulks' by at most about 1%. In six wires, of Cu, Ru, Mo, NiAl, CoSi and NbAs, a cutoff of 600 eV, 5 Å more vacuum or denser k-points in the self-consistent run moved r²SCAN's conductance by at most 1.3%, its excess energy by 0.2% and its work function by 0.09 eV (2%). Two other settings matter more. ", "lab_check": "The conductance hasn't been checked against measurements. The work functions missed our check, on 24 clean faces of ten elements, in films of 1.5 nm or more, against Derry, Kern and Worth's recommended values (as arXiv:1902.07811 quotes them). On average r²SCAN's were 0.28 eV (5.9%) off, PBEsol's 0.20 eV (4.2%) and RPBE's 0.41 eV (8.7%), mostly too low, where our mark was 5%. Their changes between faces were 38 to 43% off, against a mark of 35%, though about 89% had the right sign.", "results": {"r²SCAN": {"ballistic_conductance_along": {"[10-10]": {"in_quanta_of_2e2_over_h": 2.58, "per_area_of_the_cross_section_per_fOhm_m2": 0.27, "the_bulk's_per_fOhm_m2": 0.344, "over_the_bulk's": 0.785, "quanta_with_the_chemical_potential_shifted_by_eV": {"-0.2": 3.06, "-0.1": 2.65, "+0.1": 2.64, "+0.2": 2.94}, "conductivity_over_the_bulk's_if_all_states_had_one_lifetime": 0.575}}, "density_of_states_at_the_chemical_potential_per_eV_and_atom_of_the_conductor": 0.386, "the_bulk's_density_of_states": 0.327, "work_function_eV": 4.2, "excess_energy_eV_per_atom": 0.767, "excess_energy_per_nominal_surface_J_m2": 2.03}, "PBEsol": {"lengths_scaled_by": 0.9958, "ballistic_conductance_along": {"[10-10]": {"in_quanta_of_2e2_over_h": 2.5, "per_area_of_the_cross_section_per_fOhm_m2": 0.264, "the_bulk's_per_fOhm_m2": 0.349, "over_the_bulk's": 0.758, "quanta_with_the_chemical_potential_shifted_by_eV": {"-0.2": 2.75, "-0.1": 2.57, "+0.1": 2.7, "+0.2": 2.9}, "conductivity_over_the_bulk's_if_all_states_had_one_lifetime": 0.56}}, "density_of_states_at_the_chemical_potential_per_eV_and_atom_of_the_conductor": 0.4, "the_bulk's_density_of_states": 0.353, "work_function_eV": 4.23, "excess_energy_eV_per_atom": 0.835, "excess_energy_per_nominal_surface_J_m2": 2.23}, "RPBE": {"lengths_scaled_by": 1.0076, "ballistic_conductance_along": {"[10-10]": {"in_quanta_of_2e2_over_h": 2.55, "per_area_of_the_cross_section_per_fOhm_m2": 0.263, "the_bulk's_per_fOhm_m2": 0.342, "over_the_bulk's": 0.77, "quanta_with_the_chemical_potential_shifted_by_eV": {"-0.2": 2.95, "-0.1": 2.84, "+0.1": 2.6, "+0.2": 2.95}, "conductivity_over_the_bulk's_if_all_states_had_one_lifetime": 0.556}}, "density_of_states_at_the_chemical_potential_per_eV_and_atom_of_the_conductor": 0.439, "the_bulk's_density_of_states": 0.365, "work_function_eV": 4.08, "excess_energy_eV_per_atom": 0.684, "excess_energy_per_nominal_surface_J_m2": 1.79}, "PBEsol+SOC": {"lengths_scaled_by": 0.9958, "ballistic_conductance_along": {"[10-10]": {"in_quanta_of_2e2_over_h": 2.5, "per_area_of_the_cross_section_per_fOhm_m2": 0.264, "the_bulk's_per_fOhm_m2": 0.349, "over_the_bulk's": 0.756, "quanta_with_the_chemical_potential_shifted_by_eV": {"-0.2": 2.65, "-0.1": 2.53, "+0.1": 2.72, "+0.2": 2.88}, "conductivity_over_the_bulk's_if_all_states_had_one_lifetime": 0.554}}, "density_of_states_at_the_chemical_potential_per_eV_and_atom_of_the_conductor": 0.401, "the_bulk's_density_of_states": 0.354}}, "agreement_on_the_conductance_per_area": {"[10-10]": {"range_across_methods_as_percent_of_their_mean": 3, "it_is": "below the bulk's in every method"}}, "inside_the_wire": {"about": "In r²SCAN. The shares of the conductance along [10-10] weigh each state by its projections on the atoms' spheres, which favour d orbitals.", "a_bond_joins_atoms_of_the_ideal_cut_within_A": 3.14, "percent_of_the_bulk's_bonds_lost": 23, "mean_change_in_a_bond's_length_percent": -1.4, "widest_distance_across_between_nuclei_A": 8.2, "percent_of_atoms_that_lost_a_bond": 71, "percent_of_the_conductance_on_those": 82}, "structure_in_r²SCAN": {"repeat_A": [[8.3246, 0.0, 0.0]], "currents'_directions": {"[10-10]": [1.0, 0.0, 0.0]}, "atoms_A": [["Si", 0.669, 5.939, 7.231], ["Si", 7.655, 3.661, 7.231], ["Nb", 2.088, 3.596, 7.282], ["Nb", 6.237, 6.004, 7.282], ["Si", 3.548, 6.047, 7.199], ["Si", 4.777, 3.553, 7.199], ["Si", 7.655, 5.939, 9.396], ["Si", 0.669, 3.661, 9.396], ["Nb", 2.088, 6.004, 9.345], ["Nb", 6.237, 3.596, 9.346], ["Si", 4.777, 6.047, 9.428], ["Si", 3.548, 3.553, 9.428], ["Nb", 4.162, 4.8, 5.068], ["Si", 6.949, 4.835, 5.023], ["Si", 1.375, 4.766, 5.023], ["Si", 4.753, 8.239, 7.184], ["Si", 3.571, 1.361, 7.184], ["Nb", 6.237, 1.356, 7.245], ["Nb", 2.087, 8.243, 7.245], ["Si", 2.586, 6.894, 5.04], ["Si", 5.738, 2.706, 5.04], ["Nb", -0.034, 7.135, 5.162], ["Nb", 0.034, 2.465, 5.163], ["Si", 5.716, 6.979, 4.869], ["Si", 2.608, 2.621, 4.868], ["Si", 7.626, 8.386, 7.257], ["Si", 0.699, 1.214, 7.257], ["Nb", 4.162, 4.8, 11.56], ["Si", 6.949, 4.765, 11.605], ["Si", 1.375, 4.835, 11.605], ["Si", 3.571, 8.239, 9.444], ["Si", 4.753, 1.361, 9.444], ["Nb", 6.237, 8.244, 9.383], ["Nb", 2.087, 1.356, 9.383], ["Si", 0.698, 8.386, 9.371], ["Si", 7.626, 1.214, 9.371], ["Si", 2.608, 6.979, 11.759], ["Si", 5.716, 2.62, 11.759], ["Nb", 0.034, 7.135, 11.466], ["Nb", -0.034, 2.465, 11.465], ["Si", 5.738, 6.894, 11.588], ["Si", 2.586, 2.706, 11.588]]}, "run_times": ["r²SCAN relaxation of a bulk crystal, in VASP, 2 runs (9 atoms): 94 to 308 s each on 16 vCPUs (AMD EPYC).", "r²SCAN bands of a bulk crystal, in VASP (9 atoms): 323 s on 32 vCPUs (AMD EPYC).", "PBEsol relaxation of a bulk crystal, in VASP, 2 runs (9 atoms): 70 to 167 s each on 16 vCPUs (AMD EPYC).", "PBEsol bands of a bulk crystal, in VASP (9 atoms): 148 s on 32 vCPUs (AMD EPYC).", "RPBE relaxation of a bulk crystal, in VASP, 2 runs (9 atoms): 39 to 211 s each on 16 vCPUs (AMD EPYC).", "RPBE bands of a bulk crystal, in VASP (9 atoms): 191 s on 32 vCPUs (Intel Xeon).", "PBEsol bands with spin–orbit coupling of a bulk crystal, in VASP (9 atoms): 907 s on 32 vCPUs (AMD EPYC).", "PBEsol relaxation of a wire, in VASP, 2 runs (42 atoms): 1,122 to 1,655 s each on 32 vCPUs (AMD EPYC, Intel Xeon).", "r²SCAN relaxation of a wire, in VASP (42 atoms): 3,623 s on 32 vCPUs (AMD EPYC).", "r²SCAN single point of a wire, in VASP, 2 runs (42 atoms): 1,438 to 1,961 s each on 32 vCPUs (AMD EPYC, Intel Xeon).", "r²SCAN bands of a wire, in VASP (42 atoms): 2,657 s on 32 vCPUs (AMD EPYC).", "r²SCAN single point of a bulk crystal, in VASP (9 atoms): 421 s on 16 vCPUs (AMD EPYC).", "PBEsol bands of a wire, in VASP (42 atoms): 1,538 s on 32 vCPUs (AMD EPYC).", "PBEsol single point of a bulk crystal, in VASP (9 atoms): 136 s on 16 vCPUs (Intel Xeon).", "RPBE bands of a wire, in VASP (42 atoms): 1,913 s on 32 vCPUs (AMD EPYC).", "RPBE single point of a bulk crystal, in VASP (9 atoms): 113 s on 16 vCPUs (AMD EPYC).", "PBEsol bands with spin–orbit coupling of a wire, in VASP (42 atoms): 8,968 s on 32 vCPUs (AMD EPYC)."]}